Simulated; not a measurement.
{"formula": "MgGaAlO4", "space_group": "Imma", "property": "elastic stiffness", "method": {"name": "r²SCAN, from the stresses under strains of about 1% with the atoms relaxed, at 0 K", "program": "dft", "known_error": "In our tests of r²SCAN on semiconductors and insulators without moments, the bulk modulus was typically 6% from the measured one (167 crystals), and the shear modulus 4%, mostly too high (57)."}, "notes": ["The constants are the independent ones, in Voigt's notation, with x along a and y in the plane of a and b.", "The first three moduli are a polycrystal's, as Hill's means of Reuss's and Voigt's bounds, and they give the sound speeds and the Debye temperature. The hydrostatic bulk modulus is a single crystal's, in the limit of zero pressure. The minimum conductivity is Cahill's estimate of what vibrations alone would carry in the same solid fully disordered, at high temperature, and isn't the crystal's.", "An elastically stable crystal can still have unstable vibrations.", "The remaining notes are on the crystal's structure and ground state.", "The gap in r²SCAN is typically 20 to 30% too narrow, by our tests."], "caution": "The crystal's structure or ground state is in some doubt; see the notes after the results.", "values": {"bulk_modulus_GPa": 204, "shear_modulus_GPa": 115, "young_modulus_GPa": 291, "poisson_ratio": 0.26, "elastically_stable": true, "elastic_constants_GPa": {"C11": 367, "C12": 78.4, "C13": 158, "C22": 383, "C23": 146, "C33": 318, "C44": 155, "C55": 145, "C66": 76.4}, "density_g_per_cm3": 4.55, "hydrostatic_bulk_modulus_GPa": 204, "bulk_modulus_bounds_GPa": [204, 204], "shear_modulus_bounds_GPa": [109, 121], "universal_anisotropy_index": 0.53, "bulk_over_shear_modulus": 1.77, "young_moduli_along_x_y_z_GPa": [289, 316, 215], "linear_compressibilities_along_x_y_z_per_TPa": [1.71, 1.68, 1.53], "longitudinal_sound_speed_km_per_s": 8.86, "transverse_sound_speed_km_per_s": 5.03, "mean_sound_speed_km_per_s": 5.59, "debye_temperature_K": 782, "minimum_lattice_thermal_conductivity_W_per_m_K": 2.3}, "structure": {"cell": {"a": 5.724, "b": 5.784, "c": 8.156}, "sites": [["Mg", "4c", 0.25, 0.25, 0.25], ["Ga", "4e", 0, 0.25, 0.635], ["Al", "4a", 0, 0, 0], ["O", "8h", 0, 0.0073, 0.2308], ["O", "8i", 0.2289, 0.25, 0.9993]], "relaxed_in": "r²SCAN", "starting_structure": "a calculated one from the Alexandria database"}, "ground_state": {"method": "r²SCAN", "program": "dft", "energy_above_hull_meV_per_atom": 18, "magnetic_order": "none"}, "notes_on_the_results": {"notes": ["The remaining notes are on the crystal's structure and ground state.", "The crystal lies 18 meV per atom above another structure of this formula, one from OQMD in space group P4_122."]}, "run_times": {"this_property": ["r²SCAN relaxation in a fixed cell for the elastic constants, 6 runs (14 atoms, 5×5×5 k-mesh, 4 steps): 6 to 9 s each on 16 vCPUs, summing to 46 s."]}}